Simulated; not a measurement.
{"formula": "RbCaZnI5", "space_group": "C2/c", "property": "electric field gradients and quadrupole couplings", "method": {"name": "r²SCAN+rVV10", "program": "dft", "known_error": "In our tests on 74 crystals, 83 quadrupole couplings of various elements lay typically 10% from the measured ones, and within 25% four times in five, though small ones can be far off."}, "notes": ["The gradients are for atoms at rest. Vzz is the tensor's principal value of largest size. A coupling is the size of eQVzz/h, for the isotope's tabulated quadrupole moment Q (Stone, IAEA, INDC(NDS)-0833, 2021). A site's number counts its element's sites in the structure's order.", "Spin–orbit coupling is left out, which can move the gradients at and beside I. In our tests it moved some heavy elements' by next to nothing, and Bi's in Bi₂Se₃ by over half.", "The remaining notes are on the crystal's structure and ground state.", "The gap of a halide in r²SCAN+rVV10 is typically 25 to 35% too narrow, by our tests.", "With spin–orbit coupling a gap in r²SCAN+rVV10 is usually too narrow, so it needn't be nearer the real one than the gap without."], "structure": {"cell": {"a": 10.136, "b": 13.344, "c": 10.894, "beta": 113.45}, "sites": [["Rb", "4e", 0, 0.3574, 0.25], ["Ca", "4a", 0, 0, 0], ["Zn", "4e", 0, 0.6842, 0.25], ["I", "4e", 0, 0.0914, 0.25], ["I", "8f", 0.1259, 0.2112, 0.6252], ["I", "8f", 0.1816, 0.4249, 0.9468]], "relaxed_in": "r²SCAN+rVV10", "starting_structure": "a calculated one from the Alexandria database"}, "values": {"sites": {"Rb": {"Vzz_1e21_V_per_m2": 3.53, "asymmetry": 0.25, "isotope": "87Rb", "quadrupole_coupling_size_MHz": 11.4, "highest_NQR_line_MHz": 5.75}, "Ca": {"Vzz_1e21_V_per_m2": -2.38, "asymmetry": 0.27, "isotope": "43Ca", "quadrupole_coupling_size_MHz": 2.35, "highest_NQR_line_MHz": 0.499}, "Zn": {"Vzz_1e21_V_per_m2": -1.06, "asymmetry": 0.11, "isotope": "67Zn", "quadrupole_coupling_size_MHz": 3.13, "highest_NQR_line_MHz": 0.935}, "I1": {"Vzz_1e21_V_per_m2": 11.1, "asymmetry": 0.69, "Vzz_axis": "along c", "isotope": "127I", "quadrupole_coupling_size_MHz": 185, "highest_NQR_line_MHz": 51.5}, "I2": {"Vzz_1e21_V_per_m2": 33.5, "asymmetry": 0.3, "Vzz_axis": "towards a neighbouring Zn", "isotope": "127I", "quadrupole_coupling_size_MHz": 558, "highest_NQR_line_MHz": 164}, "I3": {"Vzz_1e21_V_per_m2": 33.5, "asymmetry": 0.21, "Vzz_axis": "towards a neighbouring Zn", "isotope": "127I", "quadrupole_coupling_size_MHz": 557, "highest_NQR_line_MHz": 166}}}, "ground_state": {"method": "r²SCAN+rVV10", "program": "dft", "energy_above_hull_meV_per_atom": 40, "magnetic_order": "none"}, "notes_on_the_results": {"notes": ["By Löwdin's projections, I1's p orbital along the axis of Vzz holds 1.77 electrons, and the two across it 1.87 each on average; I2's p orbital along the axis of Vzz holds 1.74 electrons, and the two across it 1.91 each on average; I3's p orbital along the axis of Vzz holds 1.73 electrons, and the two across it 1.91 each on average. These counts move charge from anions to cations, so they compare only between sites with like neighbours, and to about 0.03 electron. In our tests an imbalance of under 0.2 electron followed the gradient poorly."]}, "run_times": {"this_property": ["r²SCAN+rVV10 single point with electric field gradients (16 atoms, 63 k-points): 21 s on 16 vCPUs (Intel Xeon).", "r²SCAN+rVV10 single point (16 atoms, 63 k-points): 31 s on 16 vCPUs (Intel Xeon).", "Together these used 14 vCPU-minutes."]}}